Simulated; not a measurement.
{"formula": "Pt2Zn", "space_group": "Pnma", "property": "optical response and colour of a metal", "method": {"name": "r²SCAN", "program": "dft", "known_error": "In our tests on 21 metals, its reflectance near 633 nm missed the measured one by 4 percentage points in the median, but by 19 to 28 in copper, TiN and AuAl₂, and in an earlier test by 38 in VN."}, "notes": ["The spectrum is that of independent particles, without local fields or spin–orbit coupling. The free electrons' damping isn't calculated, but taken as 0.1 eV. The transitions between bands are smeared by 0.1 eV, and their lifetimes, which would smooth peaks and dips, are left out.", "A reflectance is a flat surface's at normal incidence, and the colour is that of its mirror reflection in daylight. They and ε are means over polarisations. The film is free-standing and has that mean ε, and the sunlight is AM1.5G. The sphere is far smaller than the wavelength, and a value for a range is a mean over photon energy.", "The lowest plasmon is taken as the first energy at which ε₁ rises through zero with an ε₂ under 2, or under 5 if that zero is sharp. The strongest peak of energy loss can lie far higher. Over 8 eV ε₁ often grazes zero, so the plasmon can be many eV wide, and another zero could have counted. Its energy hasn't been tested against measurement."], "values": {"unscreened_plasma_energy_of_free_electrons_eV": 3.87, "least_unscreened_plasma_energy_over_polarisations_eV": 3.39, "polarisation_of_plasmon_and_onset": "along c", "lowest_plasmon_eV": 22.95, "interband_onset_eV": null, "reflectance_percent": {"450 nm": 60, "550 nm": 67, "633 nm": 67, "650 nm": 68}, "permittivity_at_633_nm": {"ε1": -11, "ε2": 27}, "interband_ε2": {"0.5 eV": 86, "0.75 eV": 63, "1 eV": 53, "1.25 eV": 52, "1.5 eV": 45, "2 eV": 27, "3 eV": 13, "5 eV": 5.7}, "plasmonic_quality_−ε1/ε2_at_633_nm": 0.42, "colour_CIELAB": {"L*": 85, "a*": -1, "b*": 5, "C*": 5}, "sunlight_absorbed_by_an_opaque_piece_percent": 33, "daylight_through_a_10_nm_film_percent": 18, "width_of_hyperbolic_range_eV": 0.0, "absorption_of_a_small_sphere_in_water_um2_per_um3": {"400 to 700 nm": 14, "700 to 1350 nm": 3.0}, "mean_interband_ε2_from_800_to_2500_nm": 58}, "structure": {"cell": {"a": 5.484, "b": 3.952, "c": 8.093}, "sites": [["Pt", "4c", 0.095, 0.25, 0.2354], ["Pt", "4c", 0.1374, 0.25, 0.578], ["Zn", "4c", 0.1445, 0.25, 0.9084]], "relaxed_in": "r²SCAN", "starting_structure": "a calculated one from the Alexandria database"}, "ground_state": {"method": "r²SCAN", "program": "dft", "energy_above_hull_meV_per_atom": 5, "magnetic_order": "none"}, "notes_on_the_results": {"notes": ["The free electrons' plasma energy is 3.87 eV (4.1 along a, 3.4 along b and 4.1 along c). The plasmon is given for light polarised along c, where the crystal conducts best. That polarisation's ε₁ first rises through zero at 5.29 eV, but with an ε₂ of 5.6 that is too damped to count as a plasmon. The lowest zero that is sharp, or has little loss, is the plasmon at 22.95 eV.", "For light polarised along c, the ε₂ of the transitions between bands is already over 1 at 0.3 eV, the lowest energy that is looked at, so no onset is given. A clear window, in which it stays under 1 just above the plasmon, is looked for only where the plasmon lies under 5 eV.", "At 633 nm, depending on the polarisation, it reflects 63% along a, 68% along b and 69% along c, a contrast of 6 points.", "The absorption of a small sphere of it in water has no strong, clear peak between 0.5 and 5 eV, but rises to 72 μm² per μm³ by 5 eV. The sphere's plasmon needs ε₁ near −3.5 and a small ε₂.", "From 5.67 eV to 6.78 eV, ε₁ is negative for one polarisation and positive for another, and that is the widest of several such stretches. But to count as hyperbolic it has to be larger in size than ε₂ in both, and no such range is 0.05 eV wide. Within that stretch it comes nearest at 6.04 eV, where ε is −0.57 + 6.1i along a, 0.24 + 5.6i along b and 0.51 + 5.3i along c."]}, "run_times": {"this_property": ["r²SCAN single point with independent-particle optics (12 atoms, 336 k-points, 168-point k-mesh for the optics, 191 bands, k·p interpolation between the k-points): 1.9 min on 4 vCPUs (Intel Xeon)."]}}